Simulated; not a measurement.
{"formula": "V2AlC", "space_group": "P6_3/mmc", "property": "orbital make-up of the electronic states", "method": {"name": "r²SCAN, with Löwdin's projections of the states", "program": "our DFT code", "known_error": "In our tests on 61 crystals, our DFT code and VASP agreed within 0.05 eV on a centre and 1 point on a share nine times in ten, but another choice of orbitals often changes a share by 10 to 60% of itself, and typically moves a centre by 0.1 eV, or by 0.3 for an early metal's d and 0.7 for a metal's p."}, "notes": ["Our DFT code projects the states on free atoms' orbitals, made orthogonal by Löwdin's method, and our own script averages over energy, so counts and shares are approximate.", "A shell's centre is the mean energy of the middle 80% of its filled states, over all its element's atoms, and its marks are the means around their 10% and 90% points. Its count includes its share of the bonds, so a formally empty shell has one too.", "Energies are from the Fermi level, and states are counted down to −17 eV. A shell may have gaps between its marks, so its centre is a mean and needn't be a level. Weight in a distant band can pull a mark far out, and the centre too.", "Densities of states are of both spins, and are converged to about 5%, except beside narrow peaks and in dips. Those at the Fermi level are averaged over about 0.1 eV, so beside a steep edge they take in its tail.", "The rest of the states lies in shells that aren't named, such as most elements' outer s, or in no orbital, as between the atoms. Most metals' empty p shells aren't projected on, so their neighbours' counts and shares take in part of that weight."], "structure": {"cell": {"a": 2.885, "c": 13.117}, "sites": [["V", "4f", "1/3", "2/3", 0.5856], ["Al", "2c", "1/3", "2/3", 0.25], ["C", "2a", 0, 0, 0]], "relaxed_in": "r²SCAN", "starting_structure": "a calculated one from the Materials Project"}, "values": {"filled_shells": {"V 3d": {"electrons_per_atom": 3.9, "centre_eV": -2.62, "lower_mark_eV": -6.4, "upper_mark_eV": -0.5}, "Al 3p": {"electrons_per_atom": 2.3, "centre_eV": -3.46, "lower_mark_eV": -7.4, "upper_mark_eV": -1.5}, "C 2p": {"electrons_per_atom": 3.3, "centre_eV": -4.65, "lower_mark_eV": -6.3, "upper_mark_eV": -3.2}}, "states_at_the_fermi_level_per_eV_per_atom": 0.59, "mean_states_per_eV_per_atom_in_ranges_from_the_fermi_level": {"−1.5 to 0 eV": 0.44, "−0.3 to 0 eV": 0.49, "0 to 0.3 eV": 0.54, "0 to 1.5 eV": 0.71}, "shares_at_the_fermi_level_percent": {"V 3d": 92, "Al 3p": 4, "C 2p": 2, "the rest": 3}, "states_at_the_fermi_level_per_eV_per_atom_of_its_element": {"V 3d": 1.08, "Al 3p": 0.096, "C 2p": 0.042}}, "ground_state": {"method": "r²SCAN", "program": "our DFT code", "energy_above_hull_meV_per_atom": 0, "magnetic_order": "none"}, "notes_on_the_results": {"notes": ["Within 1.5 eV of the Fermi level the density of states, per eV and atom and averaged over about 0.1 eV, is highest (1.33) at the upper end of that range. Within 1.5 eV of the Fermi level it is lowest (0.32) at +1.25 eV."]}, "run_times": {"this_property": ["Our DFT code, r²SCAN single point with density of states (8 atoms, 588 k-points, 3,380-point k-mesh for the density of states): 21 s on 4 vCPUs (Intel Xeon)."]}}